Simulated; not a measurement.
{"reaction": "NbF4 → NbF3 + F", "what": "Loss of F from niobium tetrafluoride as a radical, in the gas", "about": "Each species is calculated as one uncharged molecule in vacuum, in its lowest form found, whatever its form in a real solid, liquid or vapour. Molecules are chosen to fill series, and some have never been made.", "series": ["Loss of F from MF4 as a radical, in the gas", "Loss of X from NbX4 as a radical, in the gas", "Loss of F from NbFₙ as a radical, in the gas"], "method": {"program": "The DFT code, in Gaussian basis sets, with all electrons and scalar relativity (X2C).", "structures": "Shapes, conformers and spins were searched with the learned potential OrbMol-v2. The lowest few of each spin were then relaxed in PBE0-D3(BJ), which also gave the harmonic vibrations. That used x2c-TZVPPall on C and H, and the energies' basis on other atoms.", "energies": "Single points on those structures, each with a search for lower electronic states, in x2c-TZVPPall (quadruple zeta from K on) with added diffuse functions, and with no counterpoise correction. Open shells are unrestricted, and so is a singlet where that lowers it. Each species has the spin that is lowest in ωB97M-V, which is the main method. ωB97M(2) is a double hybrid. Its second-order term can fail badly for a partly filled d shell, above all in the first row.", "CCSD(T)": "On restricted Hartree–Fock orbitals, in x2c-TZVPPall, plus MP2's change on going to x2c-QZVPPall with added diffuse functions. Hf to Hg instead have cc-pwCVTZ-PP and cc-pwCVQZ-PP, with core potentials. The valence is correlated, with any shells just under it, and the rest is frozen. It isn't extrapolated to a complete basis.", "thermal_terms": "An ideal gas at 1 bar, of rigid rotors with PBE0-D3(BJ)'s unscaled harmonic vibrations. The entropy of modes under about 100 cm⁻¹ is damped by Grimme's formula. Only one conformer counts, so entropies and free energies of floppy molecules are rough. All the methods share these terms, and the spin–orbit shift.", "charges_and_bond_orders": "Intrinsic charges and spin populations come from the DFT code's own form of intrinsic atomic orbitals, and bond orders are Wiberg–Mayer indices in similar orbitals.", "spin_orbit_coupling": "Its shift is that of self-consistent two-component PBE0, in a triple-zeta basis with spin–orbit core potentials on heavy atoms. A light degenerate radical has its first-order lowering instead, and a free F, Cl or Br atom has its hydride's shift plus that lowering (an atom's from the DFT code's built-in PBE atom)."}, "check_against_measurements": "This reaction counts as unchecked, as the check had too few cases like it. On 30 measured transition metals' bond enthalpies (nearly all to F, Cl or methyl, and none of them to Zr or Hf), ωB97M-V is off by a mean of 18 kJ/mol (4.8%), and passes the marks that were set beforehand.", "check_of_the_search": "Of 139 random reactions that were searched again, with 2.5 times the effort and other random starts, 0 of 263 species and 2 of 32 saddles came out over 4 kJ/mol lower. The largest fall in a barrier was 41 kJ/mol (13%). The reaction enthalpies moved by a mean of 0.1 kJ/mol (0.04%). That leaves out 1 whose repeat hadn't ended.", "doubts": ["Some of these results are doubtful; see the notes after them."], "products_less_reactants": {"enthalpy_at_298_K_kJ_per_mol": {"ωB97M-V": 553.3, "PBE0-D3(BJ)": 544.5, "r²SCAN-D4": 566.4, "ωB97M(2)": 552.4, "CCSD(T)": 549.8}, "agreement": "The 5 values agree on its sign. They span 22 kJ/mol, or 4% of ωB97M-V's.", "its_parts_kJ_per_mol": {"ωB97M-V electronic energy": 559.1, "spin–orbit shift": -2.0, "PBE0-D3(BJ) zero-point energy": -7.7, "heating to 298 K": 3.8}, "PBE0-D3(BJ)_entropy_at_298_K_J_per_mol_K": 147, "ωB97M-V_Gibbs_energy_at_1_bar_kJ_per_mol": {"298 K": 509, "500 K": 480, "700 K": 452}, "D3(BJ)_dispersion's_part_of_PBE0's_value_kJ_per_mol": 2.0}, "the_broken_bond_in_PBE0-D3(BJ)": {"ligand": "F", "distances_Å": {"Nb–F": 1.856}, "bond_order": 0.85, "relaxed_force_constant_N_per_m": 442, "ligand's_intrinsic_charge_e": -0.47, "ligand's_Bader_charge_e": -0.66, "electronic_energy_to_part_the_unrelaxed_fragments_kJ_per_mol": 585, "their_relaxation_afterwards_kJ_per_mol": {"the rest": -34, "the ligand": 0}}, "ceilings_on_the_rate": {"method": "A rough ceiling, as no path was searched: the equilibrium constant, times the rate at which the two products would rejoin if every collision of hard spheres 5 Å across did so, and at most kT/h. A barrier to rejoining, a change of spin or the need to line up makes the real rate lower, perhaps by powers of ten. It's the forward rate alone, in the high-pressure limit, so a small molecule at a reactor's pressure can be far slower, and a surface far faster. The rates aren't checked against measurements, and an error of 10 kJ/mol changes one 8-fold at 300 °C. The methods share their entropies, whose error can be tenfold too, and isn't in the spread.", "200 °C": {"log10_of_the_rate_per_s": {"ωB97M-V": -43.5, "PBE0-D3(BJ)": -42.5, "r²SCAN-D4": -44.9, "ωB97M(2)": -43.4, "CCSD(T)": -43.1}, "spread_across_methods_in_powers_of_ten": 2.4, "in_ωB97M-V": {"set_by": "the products' parting", "ΔH_kJ_per_mol": 554, "log10_of_the_prefactor_of_exp(−ΔH/RT)_per_s": 17.7}}, "300 °C": {"log10_of_the_rate_per_s": {"ωB97M-V": -32.9, "PBE0-D3(BJ)": -32.1, "r²SCAN-D4": -34.1, "ωB97M(2)": -32.8, "CCSD(T)": -32.6}, "spread_across_methods_in_powers_of_ten": 2.0, "in_ωB97M-V": {"set_by": "the products' parting", "ΔH_kJ_per_mol": 554, "log10_of_the_prefactor_of_exp(−ΔH/RT)_per_s": 17.6}}, "400 °C": {"log10_of_the_rate_per_s": {"ωB97M-V": -25.4, "PBE0-D3(BJ)": -24.8, "r²SCAN-D4": -26.5, "ωB97M(2)": -25.4, "CCSD(T)": -25.2}, "spread_across_methods_in_powers_of_ten": 1.7, "in_ωB97M-V": {"set_by": "the products' parting", "ΔH_kJ_per_mol": 554, "log10_of_the_prefactor_of_exp(−ΔH/RT)_per_s": 17.5}}}, "species": [{"species": "NbF4", "name": "niobium tetrafluoride", "formula": "F4Nb", "spin": "doublet", "⟨S²⟩_in_ωB97M-V": 0.751, "starts_relaxed": {"by the learned potential": 16, "by DFT, until clearly higher": 6}, "in_PBE0-D3(BJ)": {"bonds_to_the_centre": [{"ligand": "F", "count": 4, "distances_Å": {"Nb–F": 1.856}, "bond_order": 0.85, "relaxed_force_constant_N_per_m": 442, "ligand's_intrinsic_charge_e": -0.47}], "angles_degrees": {"F–Nb–F": [100, 130]}, "centre's_charge_e": {"intrinsic": 1.89, "Bader": 2.62}, "centre's_intrinsic_spin_population": 0.93, "dipole_moment_D": 0.0, "highest_filled_level_eV": -6.53, "orbital_gap_eV": 3.97, "zero_point_energy_kJ_per_mol": 21.6, "entropy_at_298_K_J_per_mol_K": 336, "strongest_harmonic_infrared_bands_[cm⁻¹,km/mol]": [[164, 59], [657, 118], [711, 485]], "atoms_Å": "Nb 0.000 0.000 0.000; F 0.040 1.350 -1.274; F -0.853 -0.076 1.647; F 1.773 0.017 0.551; F -0.960 -1.292 -0.924"}}, {"species": "NbF3", "name": "niobium trifluoride", "formula": "F3Nb", "spin": "triplet", "⟨S²⟩_in_ωB97M-V": 2.003, "spins_tried": ["singlet", "triplet"], "electronic_energies_of_other_low_spins_over_this_one_kJ_per_mol": {"broken-symmetry singlet (a mixture of spins, with ⟨S²⟩ = 0.54 in ωB97M-V)": {"ωB97M-V": 6.4, "PBE0-D3(BJ)": 15.4, "r²SCAN-D4": 9.3, "ωB97M(2)": 10.4}}, "starts_relaxed": {"by the learned potential": 34, "by DFT, until clearly higher": 10}, "in_PBE0-D3(BJ)": {"bonds_to_the_centre": [{"ligand": "F", "count": 1, "distances_Å": {"Nb–F": 1.853}, "bond_order": 0.86, "relaxed_force_constant_N_per_m": 435, "ligand's_intrinsic_charge_e": -0.48}, {"ligand": "F", "count": 2, "distances_Å": {"Nb–F": 1.878}, "bond_order": 0.82, "relaxed_force_constant_N_per_m": 287, "ligand's_intrinsic_charge_e": -0.51}], "angles_degrees": {"F–Nb–F": [105, 128]}, "centre's_charge_e": {"intrinsic": 1.49, "Bader": 2.05}, "centre's_intrinsic_spin_population": 1.96, "dipole_moment_D": 1.1, "highest_filled_level_eV": -6.22, "orbital_gap_eV": 3.48, "zero_point_energy_kJ_per_mol": 13.9, "entropy_at_298_K_J_per_mol_K": 325, "strongest_harmonic_infrared_bands_[cm⁻¹,km/mol]": [[117, 12], [175, 6], [597, 195], [660, 1], [710, 241]], "atoms_Å": "Nb 0.000 0.000 0.000; F -0.389 0.864 -1.593; F -1.142 -0.271 1.466; F 1.622 -0.798 0.506"}}, {"species": "F", "name": "fluorine atom", "formula": "F", "smiles": "[F]", "spin": "doublet", "⟨S²⟩_in_ωB97M-V": 0.752}], "notes_on_the_results": {"doubts": ["In ωB97M-V the broken-symmetry singlet (a mixture of spins, with ⟨S²⟩ = 0.54 in ωB97M-V) of NbF3 is only 6 kJ/mol higher, which is too little to be sure of its spin."]}, "run_times": ["search over shapes, conformers and spins, with the learned potential OrbMol-v2, 2 runs (4 to 5 atoms): 16 s each on 4 vCPUs (AMD EPYC).", "PBE0-D3(BJ) relaxations and vibrations, in the DFT code, 3 runs (1 to 5 atoms): 4 to 915 s each on 4 vCPUs (AMD EPYC).", "single points in four functionals, with PBE0's charges and bond orders, in the DFT code, 4 runs (1 to 5 atoms): 3 to 86 s each on 4 vCPUs (AMD EPYC).", "PBE0 single points without and with spin–orbit coupling, in the DFT code, 3 runs (2 to 5 atoms): 3 to 24 s each on 4 vCPUs (AMD EPYC).", "CCSD(T) in a triple-zeta basis, and MP2 in a quadruple-zeta one, in the DFT code, 2 runs (4 to 5 atoms): 71 to 115 s each on 8 vCPUs (AMD EPYC).", "CCSD(T) in a triple-zeta basis, and MP2 in a quadruple-zeta one, in the DFT code (1 atoms): 4 s on 4 vCPUs (AMD EPYC).", "PBE0-D3(BJ) single points of the two unrelaxed fragments, in the DFT code (4 atoms): 15 s on 4 vCPUs (AMD EPYC)."]}